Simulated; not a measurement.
{"material": "amorphous In₆Se₆₇S₂₇", "family": "selector and phase-change alloys", "design": {"base": "Se", "second": "S", "second_percent": 27, "third": "In", "third_percent": 6, "fourth": null, "fourth_percent": 0}, "nominal_atomic_percent": {"In": 6.0, "S": 27.0, "Se": 67.0}, "method": "One cell of this glass, which learned potentials quenched from the melt and DFT then relaxed. One cell's values scatter about the glass's. The melts were cooled under a load, which was chosen to bring six trial glasses near their measured densities. So fast a quench leaves more disorder than a real glass has, and the composition may really crystallise or unmix. VASP then calculated the cells in r²SCAN+rVV10 at one k-point, without spin. A cell counts as relaxed if no force is over 0.15 eV/Å. A learned potential proposes how the ions follow a strain or a field, and directions in which it slides are pinned. That can leave one cell's modulus a fifth too high. The moduli are Voigt's averages, an upper bound. Neighbours are counted within 0.4 Å of the sum of their covalent radii but not across four-membered rings, and their means are over the atoms. The mean bond length averages each kind of bond's median. The formation energy is from the elements' crystals and molecules, whose runs had their own cutoff and k-meshes, with no correction. The electrons' responses are plain r²SCAN's. The spectrum is of independent electrons on a finer mesh, with the empty bands raised by HSE06's shift. Tauc's line is fitted where α is 100,000 to 400,000 per cm. The index is at 1550 nm, from that spectrum alone. The index leaves out the defects' absorption, below the Tauc gap or under 0.25 eV in r²SCAN. A nearly gapless cell's index can be a fifth from the others'.", "check_against_measurements": {"summary": "Against measurements on chalcogenide films and glasses, this method's mean error, and its root-mean-square error in a change, were: density 3% low and 4% (32 cases, and 1 with no value); Young's modulus 14% low and 20% (32 cases); index 7% high and 11% (18 cases); dielectric constant κ 4% high and 24% (8 cases, and 2 with no value); Tauc gap 22% low and 29% (27 cases). Over amorphous materials of all sorts, they were 1% high and 2% for 50 bond lengths, and 1% high and 13% for 53 coordination numbers. Between like materials the Tauc gap did no better than predicting no change. There were too few cases to judge dielectric constant κ. No formation energy or thermal conductivity was compared.", "properties": {"density": {"bar": "met", "least_change_taken_as_resolved": "10%"}, "Young's modulus": {"bar": "missed, with an error in a change of 20%, against a bar of 13% and 44% for predicting no change", "least_change_taken_as_resolved": "22%"}, "refractive index": {"bar": "missed, with an error in a change of 11%, against a bar of 3.5% and 22% for predicting no change", "least_change_taken_as_resolved": "13%"}, "mean bond length": {"bar": "missed, with an error in a change of 2.7% among films, against a bar of 2% and 22% for predicting no change", "least_change_taken_as_resolved": "4%"}, "mean coordination number": {"bar": "missed, with an error in a change of 13% (15% among films), against a bar of 10% and 69% for predicting no change", "least_change_taken_as_resolved": "17%"}}, "failed": {"Tauc gap, between like materials": "an error in a change of 29%, against a bar of 9% and 24% for predicting no change"}}, "atoms_in_the_cell": {"In": 6, "S": 27, "Se": 67}, "density_g_per_cm3": 3.859, "youngs_modulus_gpa": 11.578, "mean_coordination": 2.24, "mean_bond_length_angstrom": 2.366, "formation_energy_ev_per_atom": 0.022, "bulk_modulus_gpa": 11.468, "shear_modulus_gpa": 4.347, "failures": [], "structure_from_the_learned_potential": {"cubic_cell_side_angstrom": 14.433, "positions_angstrom": {"In": [[5.607, 10.403, 5.526], [6.439, 14.136, 4.891], [5.192, 11.92, 2.198], [3.021, 12.7, 7.035], [1.37, 10.889, 4.574], [2.814, 0.054, 3.452]], "S": [[5.805, 0.398, 12.769], [8.711, 9.609, 1.118], [8.805, 0.189, 5.557], [13.726, 5.44, 1.073], [2.367, 4.788, 2.475], [4.139, 3.788, 2.022], [10.768, 8.501, 5.538], [9.654, 10.236, 10.63], [2.686, 12.079, 2.768], [11.389, 12.129, 7.127], [5.74, 4.239, 3.253], [7.85, 10.314, 11.65], [1.516, 10.135, 9.847], [2.523, 5.342, 9.039], [5.83, 5.07, 13.287], [11.75, 12.306, 12.102], [2.289, 1.772, 13.891], [12.867, 8.813, 8.891], [5.876, 4.507, 8.716], [10.904, 0.096, 0.304], [6.639, 6.055, 3.025], [1.806, 4.464, 4.404], [1.902, 14.281, 14.424], [5.567, 12.619, 6.752], [1.218, 2.253, 12.228], [9.612, 6.97, 6.316], [6.755, 8.558, 6.792]], "Se": [[14.067, 9.215, 3.605], [9.399, 13.44, 1.624], [0.455, 8.822, 8.107], [5.278, 9.266, 3.063], [2.762, 13.168, 12.594], [9.024, 0.364, 11.224], [9.266, 3.009, 1.626], [9.198, 2.304, 5.141], [13.952, 13.67, 2.35], [5.664, 8.281, 9.636], [10.792, 3.627, 0.009], [0.601, 5.671, 13.746], [5.025, 1.665, 11.113], [3.073, 9.978, 6.379], [0.707, 4.203, 9.377], [11.313, 5.536, 3.699], [14.312, 1.626, 6.733], [6.651, 11.833, 10.688], [12.32, 13.459, 4.095], [0.608, 12.88, 6.05], [3.594, 7.691, 0.488], [3.259, 8.12, 2.815], [13.845, 10.481, 1.42], [14.357, 7.371, 5.53], [4.256, 7.828, 11.595], [11.941, 13.791, 8.465], [13.536, 12.233, 10.937], [7.44, 8.017, 0.208], [3.444, 11.148, 13.459], [13.556, 2.598, 12.968], [11.976, 1.223, 7.074], [10.715, 2.257, 3.383], [11.578, 5.532, 9.651], [1.472, 7.866, 13.986], [6.672, 5.032, 6.703], [11.148, 5.417, 6.073], [3.912, 3.623, 8.39], [2.034, 6.447, 5.476], [5.133, 0.156, 9.335], [5.464, 6.898, 6.069], [3.084, 0.888, 5.942], [9.202, 9.771, 8.538], [9.218, 11.869, 7.46], [5.201, 1.869, 5.921], [10.351, 2.256, 10.76], [12.582, 1.643, 10.95], [4.231, 5.528, 11.789], [0.593, 1.251, 2.768], [12.449, 9.11, 0.184], [10.864, 12.129, 2.896], [5.278, 0.186, 2.522], [10.332, 10.159, 14.167], [3.116, 13.351, 9.559], [4.936, 10.428, 9.551], [7.295, 11.686, 3.806], [8.098, 6.057, 1.302], [12.479, 13.219, 14.101], [9.34, 6.298, 9.611], [7.659, 4.452, 12.277], [7.877, 0.956, 13.226], [0.254, 10.16, 11.558], [8.786, 6.513, 11.854], [12.708, 7.37, 10.57], [11.646, 5.827, 0.436], [10.686, 7.879, 3.45], [14.329, 3.904, 7.149], [5.668, 11.411, 14.143]]}}, "structure_relaxed_by_dft": {"cubic_cell_side_angstrom": 14.335, "positions_angstrom": {"In": [[5.632, 10.317, 5.546], [6.441, 14.021, 4.888], [5.184, 11.853, 2.21], [3.054, 12.636, 7.095], [1.546, 10.964, 4.664], [2.871, 0.148, 3.318]], "S": [[5.804, 0.368, 12.694], [8.689, 9.599, 1.097], [8.798, 0.242, 5.531], [13.614, 5.318, 1.022], [2.334, 4.873, 2.458], [4.095, 3.847, 2.069], [10.411, 8.461, 5.459], [9.665, 10.204, 10.453], [2.605, 12.049, 2.678], [11.34, 12.009, 7.044], [5.752, 4.241, 3.235], [7.927, 10.219, 11.582], [1.552, 9.893, 9.656], [2.539, 5.314, 8.842], [5.716, 4.86, 13.218], [11.813, 12.097, 11.987], [2.324, 1.811, 13.815], [12.633, 8.82, 8.948], [5.877, 4.467, 8.682], [10.878, 0.064, 0.153], [6.739, 6.011, 3.035], [1.635, 4.584, 4.355], [1.925, 14.224, 0.026], [5.584, 12.544, 6.808], [1.286, 2.249, 12.126], [9.478, 6.872, 6.271], [6.71, 8.393, 6.752]], "Se": [[13.665, 9.613, 3.92], [9.468, 13.317, 1.619], [0.24, 8.778, 8.039], [5.154, 9.215, 3.053], [2.752, 13.11, 12.54], [9.061, 0.301, 11.114], [9.282, 2.901, 1.519], [9.219, 2.328, 5.038], [13.835, 13.823, 2.33], [5.64, 8.221, 9.7], [10.719, 3.533, 14.141], [0.614, 5.514, 13.597], [5.089, 1.8, 11.166], [3.1, 9.87, 6.431], [0.72, 4.263, 9.363], [11.001, 5.389, 3.698], [13.999, 1.668, 6.707], [6.621, 11.759, 10.828], [12.346, 13.31, 4.164], [0.573, 12.752, 6.24], [3.534, 7.712, 0.425], [3.123, 8.106, 2.777], [13.925, 10.067, 1.577], [13.886, 7.372, 4.888], [4.15, 7.648, 11.579], [11.801, 13.591, 8.525], [13.6, 12.085, 10.805], [7.425, 8.0, 0.214], [3.478, 11.064, 13.354], [13.498, 2.573, 12.874], [11.727, 1.201, 7.239], [10.754, 2.205, 3.284], [11.373, 5.479, 9.518], [1.434, 7.717, 13.765], [6.622, 4.933, 6.643], [11.204, 5.421, 6.025], [3.912, 3.534, 8.43], [1.675, 6.564, 5.413], [5.182, 0.347, 9.315], [5.373, 6.778, 6.007], [3.001, 0.894, 5.878], [9.137, 9.647, 8.4], [9.16, 11.716, 7.277], [5.102, 1.882, 5.843], [10.271, 2.275, 10.678], [12.527, 1.713, 10.81], [4.18, 5.331, 11.674], [0.617, 1.425, 2.86], [12.371, 8.835, 0.341], [10.971, 12.001, 2.789], [5.339, 0.246, 2.478], [10.381, 9.995, 14.072], [2.995, 13.827, 9.422], [4.971, 10.366, 9.552], [7.29, 11.57, 3.81], [8.099, 6.009, 1.242], [12.523, 13.169, 13.881], [9.122, 6.241, 9.511], [7.595, 4.292, 12.257], [7.92, 0.797, 13.153], [0.384, 9.993, 11.426], [8.605, 6.401, 11.769], [12.506, 7.257, 10.532], [11.55, 5.694, 0.283], [10.691, 7.8, 3.358], [14.025, 3.928, 7.227], [5.694, 11.344, 14.061]]}}, "run_times": ["melt and quench on a learned NEP in LAMMPS, and an anneal on PET-MAD-S 1.6, 6 runs (100 atoms): 654 to 1,037 s each on 4 vCPUs (AMD EPYC, Intel Xeon).", "r²SCAN+rVV10 relaxation in VASP, 6 runs (100 atoms): 841 to 3,013 s each on 16 vCPUs (AMD EPYC, Intel Xeon).", "a step, with no result, 4 runs: 70 to 173 s each on 16 vCPUs (AMD EPYC, Intel Xeon).", "r²SCAN+rVV10 elastic constants in VASP, 6 runs (100 atoms): 1,041 to 1,864 s each on 16 vCPUs (AMD EPYC, Intel Xeon).", "HSE06 levels in VASP, 4 runs (100 atoms): 188 to 674 s each on 16 vCPUs (AMD EPYC, Intel Xeon).", "r²SCAN optical spectrum in VASP, 4 runs (100 atoms): 900 to 1,173 s each on 16 vCPUs (AMD EPYC)."]}